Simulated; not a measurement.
{"formula": "ZnC4N2H4I2", "space_group": "P2_1/m", "property": "Seebeck coefficient against doping and temperature", "of": {"carriers": "electrons"}, "method": {"name": "Boltzmann equation at a constant relaxation time, on HSE06's bands with spin–orbit coupling, as our own script fitted them to its levels and r²SCAN's", "program": "The DFT code and BoltzTraP2 26.3.1", "known_error": "In our only tests with gaps over 1 eV in r²SCAN, on three oxides and TiCoSb, whose gaps reach 2.2 eV, it fell short of all 14 measured coefficients, typically by a third. Our checks add no k-points between the lines that a note describes, so a value can occasionally be off by several times what they show, above all where many bands cross near an edge, as in a supercell."}, "notes": ["Each mass is that of one parabolic band with as many electrons and the same conductivity or Seebeck coefficient.", "While one sign of carrier conducts, the coefficient depends on how the relaxation time changes with energy, and not on its length. The second set of values has scattering in proportion to the density of states, which in doped crystals missed measurements by more, nearly always falling short, and sometimes had the wrong sign.", "The highest power factor is sought among the dopings of 10¹⁷ to 10²¹ per cm³ that give the coefficient the carriers' own sign, and leave the Fermi level within 0.5 eV of the gap.", "Doping only moves the Fermi level in the static crystal's bands, which is crude at 10²¹ per cm³. Phonon drag and polarons are left out, and whether the crystal can be so doped or so heated isn't calculated.", "The remaining notes are on the crystal's structure and ground state.", "The gap in r²SCAN+rVV10 is typically 20 to 30% too narrow, by our tests.", "With spin–orbit coupling a gap in r²SCAN+rVV10 is usually too narrow, so it needn't be nearer the real one than the gap without."], "caution": "Some of these results are doubtful; see the notes after them.", "values": {"net_doping_per_cm3": [1e+18, 1e+19, 1e+20, 1e+21], "seebeck_coefficient_microvolt_per_K": {"300 K": [-670, -472, -277, -95], "600 K": [-733, -534, -336, -139], "900 K": [-757, -559, -360, -158]}, "seebeck_coefficient_with_scattering_by_density_of_states_microvolt_per_K": {"300 K": [-614, -416, -227, -82], "600 K": [-712, -514, -317, -135], "900 K": [-749, -551, -353, -157]}, "seebeck_coefficient_by_axis_microvolt_per_K": {"best conducting": {"300 K": [-686, -487, -292, -110], "600 K": [-748, -549, -351, -153], "900 K": [-769, -570, -372, -168]}, "second": {"300 K": [-640, -442, -244, -43], "600 K": [-682, -484, -284, -74], "900 K": [-705, -506, -307, -99]}, "third": {"300 K": [-647, -449, -258, null], "600 K": [null, null, null, null], "900 K": [null, null, null, null]}}, "conductivity_over_relaxation_time_1e18_per_ohm_m_s": {"300 K": [0.009, 0.09, 0.88, 7.2], "600 K": [0.0069, 0.069, 0.68, 6.0], "900 K": [0.0057, 0.057, 0.56, 5.0]}, "conductivity_over_relaxation_time_by_axis_1e18_per_ohm_m_s": {"best conducting": {"300 K": [0.018, 0.18, 1.8, 16], "600 K": [0.016, 0.16, 1.5, 14], "900 K": [0.014, 0.14, 1.3, 13]}, "second": {"300 K": [0.0076, 0.076, 0.72, 4.4], "600 K": [0.0042, 0.042, 0.4, 2.7], "900 K": [0.0027, 0.027, 0.26, 1.9]}, "third": {"300 K": [0.0016, 0.016, 0.15, 1.1], "600 K": [null, null, null, null], "900 K": [null, null, null, null]}}, "fermi_level_above_the_conduction_band_bottom_eV": {"300 K": [-0.14, -0.08, -0.02, 0.07], "600 K": [-0.33, -0.21, -0.09, 0.05], "900 K": [-0.55, -0.37, -0.19, 0.02]}, "conductivity_mass_in_electron_masses": {"300 K": [3.1, 3.1, 3.2, 3.9], "600 K": [4.1, 4.1, 4.1, 4.7], "900 K": [5.0, 5.0, 5.0, 5.6]}, "seebeck_mass_in_electron_masses": {"300 K": [3.9, 3.9, 3.9, 3.4], "600 K": [3.2, 3.2, 3.1, 2.7], "900 K": [2.6, 2.6, 2.5, 2.2]}, "highest_power_factor_over_relaxation_time_1e10_W_per_m_K2_s": {"300 K": 8.9, "600 K": 13, "900 K": 13}, "doping_at_that_power_factor_per_cm3": {"300 K": 4e+20, "600 K": 6e+20, "900 K": 7e+20}, "seebeck_coefficient_at_that_power_factor_microvolt_per_K": {"300 K": -171, "600 K": -185, "900 K": -192}, "gap_of_these_bands_eV": 2.54}, "structure": {"cell": {"a": 6.286, "b": 9.762, "c": 7.397, "beta": 110.07}, "sites": [["Zn", "2e", 0.1392, 0.25, 0.0526], ["C", "4f", 0.3063, 0.029, 0.8572], ["C", "4f", 0.4577, 0.566, 0.8325], ["N", "4f", 0.3498, 0.0947, 0.0244], ["H", "4f", 0.1493, 0.0528, 0.7424], ["H", "4f", 0.4248, 0.618, 0.696], ["I", "2e", 0.1324, 0.25, 0.3921], ["I", "2e", 0.7722, 0.25, 0.7707]], "relaxed_in": "r²SCAN+rVV10", "starting_structure": "a measured one from the Crystallography Open Database"}, "ground_state": {"method": "r²SCAN+rVV10", "program": "dft", "energy_above_hull_meV_per_atom": 201, "magnetic_order": "none"}, "notes_on_the_results": {"notes": ["The bands are r²SCAN's, corrected by a fit to HSE06's own levels at 37 k-points. Near the edges the fit misses a point that is left out of it by about 1 meV, on average.", "The bands have a gap of 2.54 eV, against a gap of 1.80 eV in r²SCAN with spin–orbit coupling.", "Within 0.3 eV of their bottom, the conduction bands have minima at the zone-boundary point k = (0.5, 0, −0.5) (one valley). Here k is in the reciprocal axes of the conventional cell. Valleys with a barrier of under 15 meV between them count as one. Where two bands cross, the interpolation can make the crossing look like a valley.", "The sums count the calculated bands' states within 1.2 eV of the band edges, with BoltzTraP2's limit on the Fermi function's argument (fd._FD_XMAX) set to 60. For the second set, our script finds the mean squared velocity at each energy in bins of 0.005 meV, on up to eight randomly shifted k-meshes.", "BoltzTraP2 interpolated the bands from 399 k-points that symmetry leaves distinct, and misses further points near the edges by about 1 meV. The crystal's lattice planes lie up to 9.8 Å apart, so each k-point near a band edge was put on a line of 12 across the zone, at right angles to those planes. As a check, the sums were repeated with lines of half as many, and with a Fourier series that is smoother from one line to the next, each time with other random shifts. That changes the given tables of Seebeck coefficients and conductivities by 4% or less, with a coefficient's size taken as at least 86 μV/K and at most 500. Any that it changes by over 5%, or doesn't give, is null, as is an axis's coefficient wherever its conductivity is. So is any mass or power factor that rests on one, or itself changes by over 10%, or whose best doping isn't settled.", "The values without an axis are for grains of all orientations side by side. In so low a symmetry the axes are the conductivity's principal ones, which are found anew at each doping and temperature. It can conduct under 5% as well along the third as it does at best, so the coefficient there is of little use."]}, "run_times": {"this_property": ["r²SCAN single point (26 atoms, 24 k-points): 14 s on 4 vCPUs (AMD EPYC).", "r²SCAN single point (26 atoms, 108 k-points): 17 s on 16 vCPUs (AMD EPYC).", "r²SCAN single point with band energies (26 atoms, 24 k-points, bands at 88 k-points): 14 s on 16 vCPUs (AMD EPYC).", "r²SCAN single point with band energies (26 atoms, 24 k-points, bands at 5 k-points): 15 s on 4 vCPUs (AMD EPYC).", "r²SCAN+SOC single point with band energies, 5 runs (26 atoms, 24 k-points): from 17 s (bands at 6 k-points) to 54 s (bands at 68 k-points) on 16 vCPUs, summing to 3.2 min.", "Gaussian-process model of a hybrid's correction to the bands, 3 runs: 1 s each on 4 vCPUs (AMD EPYC), summing to 3 s.", "HSE06+SOC single point with band energies, 3 runs (26 atoms, 12 k-points, light settings): from 76 s (bands at 9 k-points) to 93 s (bands at 12 k-points) on 32 vCPUs, summing to 4.1 min.", "r²SCAN+SOC single point with band energies, 3 runs (26 atoms, 24 k-points): from 56 s to 2.6 min (both of those: bands at 84 k-points) on 16 vCPUs (Intel Xeon), summing to 5.0 min.", "BoltzTraP2, band interpolation and Boltzmann transport, 3 runs (26 atoms, 11 bands): from 10 s (203 irreducible k-points) to 14 s (399 irreducible k-points) on 4 vCPUs (AMD EPYC), summing to 36 s.", "BoltzTraP2, band interpolation and search for valleys (26 atoms, 11 bands, 152 irreducible k-points): 2 s on 4 vCPUs (AMD EPYC).", "Together these used 4.6 vCPU-hours."]}}